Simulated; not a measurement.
{"formula": "CuPdTeO6", "space_group": "C2/c", "property": "Bader charges", "method": {"name": "r²SCAN+U (U = 3 eV on Cu), with Bader's analysis of the density", "program": "our DFT code", "known_error": "In our tests on over 100 crystals, our DFT code's and VASP's mean charges of an element differed by 0.01 e in the median, and by about 0.3 e at most, in perchlorates, where our DFT code's match a calculation with all the electrons."}, "notes": ["A Bader charge is not an oxidation state: in a salt it's usually smaller, and in an alloy it also counts how the atoms share the space.", "Our own script averages the atoms' charges, and gives any maximum of the density on a bond between two like atoms of a non-metal or metalloid to those atoms.", "The values leave out spin–orbit coupling.", "The remaining notes are on the crystal's structure and ground state.", "In our tests on ten oxides and oxychlorides of divalent Cu, the gap in r²SCAN with a U missed measured ones by 0.4 eV on average, and was from 1.0 too narrow to 0.4 too wide.", "r²SCAN+U can choose the wrong magnetic order, or give one to a crystal that really has none.", "Where Cu is beyond divalent, the gap and the moments can be false: r²SCAN with a U gave both to LaCuO₃, whose films are paramagnetic metals (Wang et al., arXiv:2504.07369, 2025).", "With a U, an order of the d orbitals can distort a crystal far more than it really does."], "structure": {"cell": {"a": 5.016, "b": 8.946, "c": 8.957, "beta": 94.58}, "sites": [["Cu", "4a", 0, 0, 0], ["Pd", "4e", 0, 0.3392, 0.25], ["Te", "4e", 0, 0.6725, 0.25], ["O", "8f", 0.1631, 0.491, 0.8706], ["O", "8f", 0.1826, 0.1731, 0.8698], ["O", "8f", 0.1939, 0.1793, 0.3663]], "relaxed_in": "r²SCAN+U (U = 3 eV on Cu)", "starting_structure": "a calculated one from the Alexandria database"}, "values": {"mean_charges_e": {"Cu": 1.38, "Pd": 1.53, "Te": 3.37, "O": -1.05}, "mean_basin_volumes_Å3": {"Cu": 9.6, "Pd": 10.7, "Te": 8.6, "O": 11.9}}, "ground_state": {"method": "r²SCAN+U", "program": "our DFT code", "energy_above_hull_meV_per_atom": 15, "magnetic_order": "antiferromagnetic"}, "notes_on_the_results": {"notes": ["The remaining notes are on the crystal's structure and ground state.", "The crystal's relaxation began in space group P-31c with 18 atoms in the primitive cell, and didn't keep that symmetry."]}, "run_times": {"this_property": ["Our DFT code, r²SCAN+U single point with Bader charges (36 atoms, 120 k-points, spin-polarised): 75 s on 16 vCPUs (AMD EPYC)."]}}